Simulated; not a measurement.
{"formula": "MgMoO4", "space_group": "P2/c", "property": "the electronic and static permittivities, Born charges and optical vibrations at Γ", "method": {"name": "the dielectric response, starting from the crystal as relaxed in PBE", "program": "our DFT code", "run_in": "PBE", "as_run": ["Our DFT code calculated the response to a field and the vibrations at Γ by perturbation theory in PBE, for the relaxed crystal."], "by_quantity": ["birefringence: PBE, of the electrons alone, at long wavelengths; in size", "refractive index: PBE, of the electrons alone, at long wavelengths"], "in_general": "Perturbation theory gives the electronic permittivity and, except in most magnets, the Born charges. Where it can't take the ground state's functional, another stands in. Harmonic vibrations give the ions' part. Against measurements, r²SCAN's electronic permittivity was typically 5% off (HSE06's 2%), at worst 31% high or 66% low, and the top frequency 3%. Across 120 crystals, r²SCAN's static permittivity was typically 4% off below 20, and 21% above. Our DFT code gives the electrons' response and force constants. A repeat uses VASP. Our own scripts take slopes where runs give only forces or Berry phases, impose symmetry and sum rules, find the modes, and apply Gonze and Lee's formulas.", "caveats": ["This is the dense wolframite form. The usual form is in C2/m, and is calculated apart."]}, "notes": ["Our DFT code calculated the response to a field and the vibrations at Γ by perturbation theory in PBE, for the relaxed crystal."], "values": {"electronic_permittivity": 4.76, "static_permittivity": 16.1, "refractive_index": 2.183, "birefringence": 0.28, "lowest_optical_vibration_at_Γ_in_cm⁻¹": 96, "highest_vibration_at_Γ_without_the_longitudinal_shift_in_cm⁻¹": 867, "highest_vibration_at_Γ_with_the_longitudinal_shift_in_cm⁻¹": 883}, "structure": {"cell": {"a": 4.74, "b": 5.775, "c": 4.929, "beta": 90.12}, "sites": [["Mg", "2e", 0, 0.179, 0.25], ["Mo", "2f", 0.5, 0.6881, 0.25], ["O", "4g", 0.2443, 0.1239, 0.5987], ["O", "4g", 0.2849, 0.393, 0.0586]], "relaxed_in": "PBE", "starting_structure": "a calculated one from the Materials Cloud three-dimensional crystals database, as copied in the data set Massive Atomic Diversity"}, "notes_on_the_results": {"notes": ["Electronic permittivity ε∞, with the ions held: 4.52 along b, and from 4.27 to 5.50 in the plane of a and c, with a mean of 4.76. Well below the gap and above the vibrations, the mean gives a refractive index of 2.183, and the birefringence is 0.280.", "Born charges in e, as means over directions: Mg +2.75 (principal values +2.44, +2.52 and +3.28), Mo +5.45 (principal values +4.11, +5.11 and +7.14), O1 −1.97 (principal values −3.75, −1.22 and −0.94), O2 −2.13 (principal values −3.75, −1.75 and −0.89).", "Static permittivity, with the ions free and the cell held: 12.6 along b, and from 13.9 to 21.7 in the plane of a and c, with a mean of 16.1. Of the 11.3 that the ions add to the mean, 3.18 comes from the vibration at 232 cm⁻¹ (kinetic energy 80% O and 15% Mo), 1.43 from that at 166 cm⁻¹ (73% O and 22% Mg) and 1.30 from that at 558 cm⁻¹ (82% O and 18% Mo). The polar vibrations' mean frequency, weighted by what each adds and taken over inverse squares, is 258 cm⁻¹.", "Optical vibrations at Γ, without the longitudinal shift, run from 96 to 867 cm⁻¹, and number 33. The lowest one's kinetic energy is 76% Mo and 17% O, and the highest one's 92% O. With the field that a long polar wave brings, the highest frequency in any direction is 883 cm⁻¹, and that vibration's kinetic energy is 79% O and 19% Mo."]}, "run_times": {"this_calculation": ["Our DFT code, PBE DFPT Γ-point phonons, permittivity and Born charges with their ground state (12 atoms, 108 k-points): 95 s on 16 vCPUs (Intel Xeon)."]}}